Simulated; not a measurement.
{"formula": "Mg2RhGeSi", "space_group": "C2/m", "property": "orbital make-up of the electronic states", "method": {"name": "r²SCAN, with Löwdin's projections of the states", "program": "our DFT code", "known_error": "In our tests on 61 crystals, our DFT code and VASP agreed within 0.05 eV on a centre and 1 point on a share nine times in ten, but another choice of orbitals often changes a share by 10 to 60% of itself, and typically moves a centre by 0.1 eV, or by 0.3 for an early metal's d and 0.7 for a metal's p."}, "notes": ["Our DFT code projects the states on free atoms' orbitals, made orthogonal by Löwdin's method, and our own script averages over energy, so counts and shares are approximate.", "A shell's centre is the mean energy of the middle 80% of its filled states, over all its element's atoms, and its marks are the means around their 10% and 90% points. Its count includes its share of the bonds, so a formally empty shell has one too.", "Energies are from the Fermi level, and states are counted down to −12 eV, or −17 for Ge 4s, Ge 4p and Si 3p. A shell may have gaps between its marks, so its centre is a mean and needn't be a level. Weight in a distant band can pull a mark far out, and the centre too.", "Densities of states are of both spins, and are converged to about 5%, except beside narrow peaks and in dips. Those at the Fermi level are averaged over about 0.1 eV, so beside a steep edge they take in its tail.", "The rest of the states lies in shells that aren't named, such as most elements' outer s, or in no orbital, as between the atoms. Most metals' empty p shells aren't projected on, so their neighbours' counts and shares take in part of that weight."], "structure": {"cell": {"a": 9.854, "b": 4.044, "c": 9.63, "beta": 117.32}, "sites": [["Mg", "4i", 0.0019, 0, 0.1743], ["Mg", "4i", 0.1899, 0, 0.6146], ["Rh", "4i", 0.2702, 0, 0.1305], ["Ge", "4i", 0.4782, 0, 0.618], ["Si", "4i", 0.3636, 0, 0.9419]], "relaxed_in": "r²SCAN", "starting_structure": "a calculated one from the Open Quantum Materials Database"}, "values": {"filled_shells": {"Rh 4d": {"electrons_per_atom": 8.6, "centre_eV": -3.23, "lower_mark_eV": -5.4, "upper_mark_eV": -1.3}, "Ge 4s": {"electrons_per_atom": 1.6, "centre_eV": -8.74, "lower_mark_eV": -10.8, "upper_mark_eV": -3.7}, "Ge 4p": {"electrons_per_atom": 3.7, "centre_eV": -2.95, "lower_mark_eV": -6.2, "upper_mark_eV": -0.7}, "Si 3p": {"electrons_per_atom": 3.1, "centre_eV": -4.12, "lower_mark_eV": -7.1, "upper_mark_eV": -1.0}}, "states_at_the_fermi_level_per_eV_per_atom": 0.26, "mean_states_per_eV_per_atom_in_ranges_from_the_fermi_level": {"−1.5 to 0 eV": 0.41, "−0.3 to 0 eV": 0.32, "0 to 0.3 eV": 0.24, "0 to 1.5 eV": 0.25}, "shares_at_the_fermi_level_percent": {"Ge 4p": 30, "Rh 4d": 25, "Si 3p": 22, "Ge 4s": 2, "the rest": 21}, "states_at_the_fermi_level_per_eV_per_atom_of_its_element": {"Rh 4d": 0.33, "Ge 4s": 0.022, "Ge 4p": 0.38, "Si 3p": 0.28}}, "ground_state": {"method": "r²SCAN", "program": "our DFT code", "energy_above_hull_meV_per_atom": 34, "magnetic_order": "none"}, "notes_on_the_results": {"notes": ["Within 1.5 eV of the Fermi level the density of states, per eV and atom and averaged over about 0.1 eV, is highest (0.53) at −1.25 eV. Within 1.5 eV of the Fermi level it is lowest (0.22) at +0.35 eV."]}, "run_times": {"this_property": ["Our DFT code, r²SCAN single point with density of states (10 atoms, 10×10×10 k-mesh, 18×18×18 k-mesh for the density of states): 85 s on 16 vCPUs (AMD EPYC)."]}}